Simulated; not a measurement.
{"material": "amorphous Ge₂₄Te₄₈S₂₈", "family": "selector and phase-change alloys", "design": {"base": "Te", "second": "Ge", "second_percent": 24, "third": "S", "third_percent": 28, "fourth": null, "fourth_percent": 0}, "nominal_atomic_percent": {"Ge": 24.0, "S": 28.0, "Te": 48.0}, "method": "One cell of this glass, which learned potentials quenched from the melt and DFT then relaxed. One cell's values scatter about the glass's. The melts were cooled under a load, which was chosen to bring six trial glasses near their measured densities. So fast a quench leaves more disorder than a real glass has, and the composition may really crystallise or unmix. VASP then calculated the cells in r²SCAN+rVV10 at one k-point, without spin. A cell counts as relaxed if no force is over 0.15 eV/Å. A learned potential proposes how the ions follow a strain or a field, and directions in which it slides are pinned. That can leave one cell's modulus a fifth too high. The moduli are Voigt's averages, an upper bound. Neighbours are counted within 0.4 Å of the sum of their covalent radii but not across four-membered rings, and their means are over the atoms. The mean bond length averages each kind of bond's median. The formation energy is from the elements' crystals and molecules, whose runs had their own cutoff and k-meshes, with no correction. The electrons' responses are plain r²SCAN's. The spectrum is of independent electrons on a finer mesh, with the empty bands raised by HSE06's shift. Tauc's line is fitted where α is 100,000 to 400,000 per cm. The index is at 1550 nm, from that spectrum alone. The index leaves out the defects' absorption, below the Tauc gap or under 0.25 eV in r²SCAN. A nearly gapless cell's index can be a fifth from the others'.", "check_against_measurements": {"summary": "Against measurements on chalcogenide films and glasses, this method's mean error, and its root-mean-square error in a change, were: density 3% low and 4% (32 cases, and 1 with no value); Young's modulus 14% low and 20% (32 cases); index 7% high and 11% (18 cases); dielectric constant κ 4% high and 24% (8 cases, and 2 with no value); Tauc gap 22% low and 29% (27 cases). Over amorphous materials of all sorts, they were 1% high and 2% for 50 bond lengths, and 1% high and 13% for 53 coordination numbers. Between like materials the Tauc gap did no better than predicting no change. There were too few cases to judge dielectric constant κ. No formation energy or thermal conductivity was compared.", "properties": {"density": {"bar": "met", "least_change_taken_as_resolved": "10%"}, "Young's modulus": {"bar": "missed, with an error in a change of 20%, against a bar of 13% and 44% for predicting no change", "least_change_taken_as_resolved": "22%"}, "refractive index": {"bar": "missed, with an error in a change of 11%, against a bar of 3.5% and 22% for predicting no change", "least_change_taken_as_resolved": "13%"}, "mean bond length": {"bar": "missed, with an error in a change of 2.7% among films, against a bar of 2% and 22% for predicting no change", "least_change_taken_as_resolved": "4%"}, "mean coordination number": {"bar": "missed, with an error in a change of 13% (15% among films), against a bar of 10% and 69% for predicting no change", "least_change_taken_as_resolved": "17%"}}, "failed": {"Tauc gap, between like materials": "an error in a change of 29%, against a bar of 9% and 24% for predicting no change"}}, "atoms_in_the_cell": {"Ge": 24, "S": 28, "Te": 48}, "density_g_per_cm3": 4.56, "youngs_modulus_gpa": 18.561, "mean_coordination": 2.52, "mean_bond_length_angstrom": 2.499, "formation_energy_ev_per_atom": -0.071, "static_dielectric_constant": 16.325, "refractive_index": 3.31, "tauc_gap_ev": 0.9, "bulk_modulus_gpa": 16.296, "shear_modulus_gpa": 7.084, "electronic_dielectric_constant": 10.352, "hse06_gap_between_levels_at_gamma_ev": 1.008, "failures": [], "structure_from_the_learned_potential": {"cubic_cell_side_angstrom": 14.682, "positions_angstrom": {"Ge": [[2.929, 6.479, 8.04], [8.319, 5.703, 12.007], [3.234, 2.688, 0.804], [4.752, 14.643, 6.078], [14.537, 9.447, 1.921], [9.925, 5.526, 2.255], [5.403, 11.745, 5.933], [3.906, 11.163, 11.375], [5.973, 3.327, 10.947], [11.218, 13.214, 9.409], [1.5, 13.055, 2.33], [14.402, 11.375, 4.885], [12.58, 10.513, 7.724], [5.421, 8.785, 5.627], [14.261, 0.299, 11.407], [11.489, 13.14, 5.903], [1.787, 8.16, 11.306], [13.703, 6.142, 11.588], [14.539, 7.851, 8.574], [7.836, 4.269, 7.798], [6.304, 10.161, 0.635], [7.451, 7.519, 3.273], [13.117, 9.275, 13.404], [2.423, 13.355, 10.117]], "S": [[12.081, 11.154, 9.793], [5.263, 7.873, 3.541], [12.578, 8.286, 7.628], [7.093, 10.304, 5.672], [13.72, 9.44, 4.039], [13.049, 8.19, 0.864], [5.584, 13.196, 7.613], [10.95, 10.998, 6.312], [0.266, 9.323, 10.182], [1.479, 7.851, 7.03], [3.481, 13.238, 12.079], [12.063, 7.576, 12.025], [6.143, 5.266, 12.058], [2.766, 9.68, 12.649], [12.367, 14.149, 7.708], [0.222, 13.139, 10.31], [7.689, 5.743, 1.956], [0.859, 6.738, 12.76], [14.608, 11.256, 7.1], [3.103, 11.381, 9.303], [13.09, 13.103, 4.31], [5.78, 3.696, 8.777], [3.401, 7.114, 10.161], [5.019, 13.261, 4.333], [14.291, 5.827, 9.414], [1.776, 11.797, 4.181], [2.952, 0.586, 9.064], [3.783, 10.196, 6.116]], "Te": [[0.664, 0.225, 13.797], [4.335, 10.648, 2.276], [2.213, 8.288, 1.88], [2.195, 0.225, 6.753], [11.661, 14.605, 11.581], [11.114, 3.937, 6.574], [0.193, 2.554, 10.267], [9.602, 2.574, 8.944], [6.295, 8.89, 9.396], [8.488, 7.933, 13.275], [9.449, 14.287, 4.936], [5.058, 1.478, 14.053], [9.416, 0.619, 0.301], [9.575, 3.901, 13.413], [3.855, 5.192, 0.875], [7.149, 0.201, 1.931], [9.008, 8.717, 9.158], [11.397, 11.717, 1.594], [2.514, 3.95, 7.347], [6.53, 10.737, 11.549], [5.435, 6.638, 7.058], [3.715, 2.414, 11.803], [14.579, 11.76, 0.68], [6.436, 2.644, 3.196], [13.372, 2.487, 6.469], [8.118, 1.876, 11.361], [0.491, 4.357, 5.539], [5.751, 8.131, 13.73], [0.687, 0.707, 3.241], [0.828, 2.902, 14.422], [10.139, 3.236, 3.511], [12.878, 3.669, 11.884], [3.218, 1.796, 3.255], [9.031, 11.915, 3.282], [8.865, 7.22, 5.448], [12.624, 2.823, 2.511], [9.351, 5.939, 9.536], [7.449, 13.475, 11.005], [10.78, 10.837, 13.719], [6.83, 12.444, 14.316], [1.322, 5.595, 1.918], [8.712, 13.185, 8.613], [8.535, 9.354, 1.771], [3.757, 13.027, 0.948], [11.706, 0.099, 1.621], [6.338, 2.068, 5.866], [11.206, 5.748, 0.044], [10.987, 7.434, 3.693]]}}, "structure_relaxed_by_dft": {"cubic_cell_side_angstrom": 14.724, "positions_angstrom": {"Ge": [[2.951, 6.547, 8.055], [8.328, 5.72, 12.071], [3.178, 2.712, 0.842], [4.701, 14.687, 6.002], [14.571, 9.499, 1.971], [10.007, 5.624, 2.273], [5.426, 11.789, 5.909], [3.899, 11.154, 11.431], [5.944, 3.345, 11.015], [11.274, 13.204, 9.464], [1.631, 13.047, 2.392], [14.45, 11.391, 4.946], [12.634, 10.541, 7.772], [5.436, 8.816, 5.587], [14.347, 0.285, 11.408], [11.537, 13.178, 5.941], [1.812, 8.163, 11.343], [13.748, 6.155, 11.579], [14.604, 7.881, 8.582], [7.736, 4.26, 7.843], [6.318, 10.143, 0.673], [7.473, 7.554, 3.248], [13.139, 9.273, 13.485], [2.513, 13.401, 10.126]], "S": [[12.175, 11.158, 9.862], [5.269, 7.849, 3.516], [12.628, 8.313, 7.651], [7.117, 10.339, 5.601], [13.706, 9.489, 4.078], [13.007, 8.277, 0.969], [5.557, 13.268, 7.575], [10.994, 11.036, 6.367], [0.292, 9.334, 10.212], [1.496, 7.903, 7.026], [3.507, 13.241, 12.132], [12.104, 7.576, 12.041], [6.149, 5.227, 12.213], [2.709, 9.712, 12.72], [12.398, 14.186, 7.761], [0.292, 13.197, 10.284], [7.771, 5.771, 1.919], [0.863, 6.719, 12.778], [14.655, 11.303, 7.169], [3.149, 11.394, 9.33], [13.149, 13.125, 4.343], [5.697, 3.724, 8.855], [3.447, 7.157, 10.188], [5.013, 13.272, 4.282], [14.367, 5.848, 9.406], [1.789, 11.7, 4.208], [3.046, 0.569, 9.047], [3.818, 10.223, 6.137]], "Te": [[0.7, 0.132, 13.811], [4.346, 10.649, 2.296], [2.145, 8.26, 1.939], [2.161, 0.204, 6.778], [11.752, 14.574, 11.641], [10.958, 4.019, 6.388], [0.196, 2.533, 10.258], [9.424, 2.47, 8.961], [6.353, 9.17, 9.282], [8.509, 7.998, 13.254], [9.521, 14.346, 4.933], [5.001, 1.476, 14.153], [9.509, 0.738, 0.377], [9.706, 3.957, 13.443], [3.736, 5.237, 0.908], [7.29, 0.28, 2.008], [9.029, 8.777, 9.145], [11.479, 11.818, 1.542], [2.494, 4.03, 7.337], [6.557, 10.702, 11.648], [5.436, 6.682, 7.028], [3.713, 2.36, 11.869], [14.702, 11.801, 0.695], [6.502, 2.684, 3.24], [13.244, 2.626, 6.492], [8.112, 1.917, 11.378], [0.502, 4.3, 5.475], [5.771, 8.159, 13.745], [0.773, 0.591, 3.449], [0.77, 2.811, 14.506], [10.278, 3.251, 3.523], [12.827, 3.694, 11.757], [3.222, 1.811, 3.306], [9.13, 11.969, 3.331], [8.821, 7.214, 5.447], [12.76, 2.93, 2.54], [9.274, 5.966, 9.558], [7.409, 13.402, 11.026], [10.796, 10.873, 13.744], [6.76, 12.45, 14.333], [1.159, 5.593, 1.891], [8.762, 13.139, 8.677], [8.595, 9.417, 1.778], [3.904, 13.063, 0.929], [11.859, 0.121, 1.582], [6.396, 2.023, 5.882], [11.282, 5.808, 0.062], [10.988, 7.529, 3.754]]}}, "run_times": ["melt and quench on a learned NEP in LAMMPS, and an anneal on PET-MAD-S 1.6, 6 runs (100 atoms): 733 to 1,394 s each on 4 vCPUs (AMD EPYC, Intel Xeon).", "r²SCAN+rVV10 relaxation in VASP, 6 runs (100 atoms): 451 to 2,323 s each on 16 vCPUs (AMD EPYC, Intel Xeon).", "r²SCAN response to a field in VASP, 4 runs (100 atoms): 2,116 to 2,829 s each on 16 vCPUs (AMD EPYC, Intel Xeon).", "r²SCAN+rVV10 force constants in VASP, 4 runs (100 atoms): 758 to 984 s each on 16 vCPUs (AMD EPYC, Intel Xeon).", "r²SCAN+rVV10 elastic constants in VASP, 6 runs (100 atoms): 873 to 1,524 s each on 16 vCPUs (AMD EPYC, Intel Xeon).", "HSE06 levels in VASP, 4 runs (100 atoms): 172 to 271 s each on 16 vCPUs (AMD EPYC, Intel Xeon).", "r²SCAN optical spectrum in VASP, 4 runs (100 atoms): 529 to 985 s each on 16 vCPUs (AMD EPYC, Intel Xeon)."]}